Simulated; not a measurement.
{"formula": "Tl2HfI2Br4", "space_group": "C2/m", "property": "refractive index and optical absorption", "method": {"name": "r²SCAN+rVV10 by independent particles, moved to HSE06's gap, without excitons, local fields, phonons or spin–orbit coupling", "program": "dft", "known_error": "In our tests on 54 crystals with direct gaps over 1.2 eV, it missed the refractive index measured below the gap by 3% on average, while Abbe numbers were about a quarter too high, and absorption near the edge was often only half the measured."}, "notes": ["If p, d or f levels of Tl and I form a band edge, spin–orbit coupling mixes them, which can brighten a weak or forbidden transition, though not one that parity forbids.", "The onsets share the error of HSE06's gap. In our tests on ten halides of Tl or Pb, HSE06 without spin–orbit coupling missed the measured gap by 0.3 eV on average, either way.", "In our tests on five halides of Tl or Pb, HSE06's gap with the coupling was 0.4 to 1.0 eV narrower than the measured one.", "Coordinates of k are in the reciprocal axes of the conventional cell.", "The remaining notes are on the crystal's structure and ground state.", "The gap of a halide in r²SCAN+rVV10 is typically 25 to 35% too narrow, by our tests.", "With spin–orbit coupling a gap in r²SCAN+rVV10 is usually too narrow, so it needn't be nearer the real one than the gap without."], "caution": "Some of these results are doubtful; see the notes after them.", "structure": {"cell": {"a": 13.527, "b": 7.357, "c": 7.436, "beta": 123.75}, "sites": [["Tl", "4i", 0.2469, 0, 0.7918], ["Hf", "2a", 0, 0, 0], ["I", "4i", 0.25, 0, 0.3213], ["Br", "8j", 0.0311, 0.2478, 0.7875]], "relaxed_in": "r²SCAN+rVV10", "starting_structure": "a calculated one from the Alexandria database"}, "values": {"refractive_index_at_long_wavelengths": 2.2, "electronic_permittivity": 4.85, "refractive_index_at_589_nm": 2.32, "refractive_index_at_589_nm_by_polarisation": {"along b": 2.31, "at 8° from a": 2.31, "nearly perpendicular to the ab plane": 2.33}, "birefringence_at_long_wavelengths": 0.017, "birefringence_at_589_nm": 0.021, "abbe_number": 14, "onset_of_direct_absorption_at_1_per_μm_eV": 3.6, "onset_above_band_gap_eV": 0.09, "onset_of_direct_absorption_at_10_per_μm_eV": 3.86, "direct_absorption_at_589_nm_per_μm": 0, "efficiency_of_an_ideal_solar_cell_0.5_μm_thick_by_direct_absorption_percent": 0.9}, "ground_state": {"method": "r²SCAN+rVV10", "program": "dft", "energy_above_hull_meV_per_atom": 9, "magnetic_order": "none"}, "notes_on_the_results": {"notes": ["Every transition is moved up by 0.63 eV, which makes the least direct gap 3.58 eV, as in HSE06. The band gap in HSE06 is 3.51 eV, and without phonons nothing is absorbed between the two.", "The transition across r²SCAN+rVV10's least direct gap, at a point near k = (0.2, 0.2, −0.2), is weak: its Kane energy 2|p|²/m is 0.03 eV, as a mean over polarisations. The first transition at that point whose mean Kane energy is 1 eV or more lies 0.36 eV higher.", "The polarisations' onsets lie close together: their spread, from where one reaches 1 per μm to where all do, is 0.03 eV.", "Up to 11 eV, the mean ε₂, smoothed by 0.1 eV, has peaks of 5.6 at 4.2 eV, 6.3 at 5.2 eV, 7.2 at 6.4 eV and 3.8 at 9.2 eV.", "Spin–orbit coupling, which is left out, narrows the least direct gap by 0.15 eV, and may move the onsets by as much."]}, "run_times": {"this_property": ["HSE06 single point with band energies (9 atoms, 3×3×3 k-mesh, bands at 7 k-points): 19 s on 16 vCPUs (Intel Xeon).", "r²SCAN+rVV10 single point with independent-particle optics (9 atoms, 60 k-points, 115 bands, k·p interpolation between the k-points): 1.7 min on 4 vCPUs (Intel Xeon).", "r²SCAN+rVV10 single point with independent-particle optics (9 atoms, 60 k-points, 1 k-point for the optics, 27 empty bands): 55 s on 4 vCPUs (Intel Xeon).", "Together these used 15 vCPU-minutes."]}}